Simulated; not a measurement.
{"material": "amorphous Si oxynitride with 20% N", "nominal_atomic_percent": {"N": 12.9, "O": 51.61, "Si": 35.48}, "how_its_cells_were_made": "The learned potential PET-MAD-S 1.6 cooled 6 melts of about 99 atoms (starting temperature 4000 to 4400 K) at 87 to 96 K/ps, with its pressure corrected to DFT's, to 45% of their starting temperature, and then to 300 K in a few ps. VASP, in r²SCAN+rVV10 without spin, then relaxed each glass's atoms and volume at 0 K. Springs kept the hot anions from pairing. So fast a quench leaves more disorder than a real glass has, and the composition may really crystallise or unmix.", "cell": "Number 6 of 6. One cell's values scatter about the glass's.", "atoms_in_the_cell": {"N": 12, "O": 50, "Si": 34}, "structure": {"method": "A learned potential's quench, last relaxed in r²SCAN+rVV10 by our DFT code.", "cubic_cell_side_angstrom": 10.689, "positions_angstrom": {"N": [[0.86, 7.44, 10.16], [3.13, 9.77, 5.45], [3.63, 1.09, 0.3], [7.94, 0.67, 4.76], [4.41, 8.74, 3.56], [0.37, 9.23, 5.53], [7.12, 9.98, 7.31], [7.21, 9.47, 2.73], [7.49, 7.14, 7.39], [6.59, 7.35, 1.68], [7.5, 3.27, 4.69], [5.3, 0.08, 9.48]], "O": [[3.16, 4.27, 9.96], [4.89, 9.45, 1.16], [9.67, 4.16, 8.26], [3.08, 9.07, 10.06], [10.65, 2.68, 6.37], [0.62, 6.2, 3.82], [10.24, 6.09, 1.35], [2.09, 5.57, 1.17], [7.98, 0.39, 9.61], [3.57, 3.33, 1.74], [0.78, 0.98, 4.33], [0.83, 3.64, 3.88], [9.04, 7.52, 3.06], [6.89, 4.31, 7.15], [9.14, 8.66, 0.77], [5.2, 6.1, 7.4], [5.61, 8.29, 5.93], [2.58, 2.45, 5.85], [9.58, 2.22, 3.07], [6.8, 6.07, 9.95], [5.01, 3.34, 5.57], [4.63, 5.7, 0.86], [4.38, 2.49, 8.59], [8.59, 3.36, 0.01], [6.83, 8.63, 9.58], [6.83, 1.8, 6.92], [1.4, 1.93, 1.96], [9.71, 9.99, 3.3], [6.86, 4.59, 1.44], [6.05, 2.58, 10.62], [9.26, 0.73, 7.37], [1.73, 2.82, 8.24], [3.56, 0.8, 3.01], [3.34, 7.12, 5.95], [9.16, 4.97, 5.87], [0.35, 4.44, 10.3], [3.02, 6.74, 8.69], [3.32, 4.56, 7.24], [1.83, 8.76, 7.79], [8.93, 5.03, 3.3], [1.7, 9.63, 3.08], [10.25, 1.84, 9.53], [9.12, 7.27, 9.37], [8.11, 8.75, 5.21], [0.91, 5.03, 6.23], [10.25, 9.8, 9.39], [7.29, 2.11, 2.2], [2.94, 4.83, 4.65], [6.88, 5.86, 5.1], [1.46, 0.47, 7.18]], "Si": [[4.16, 8.42, 5.26], [4.91, 1.68, 9.93], [8.1, 4.84, 4.65], [1.64, 9.68, 6.45], [10.25, 4.22, 6.76], [5.67, 8.72, 2.37], [3.12, 3.49, 8.6], [1.29, 4.98, 4.63], [6.79, 10.14, 8.99], [7.25, 3.11, 0.9], [4.16, 10.14, 10.61], [9.49, 0.51, 8.98], [6.64, 5.85, 6.73], [3.49, 3.74, 5.7], [0.43, 10.02, 4.11], [3.16, 10.02, 3.69], [1.36, 2.0, 6.84], [8.09, 8.21, 1.93], [6.54, 3.13, 6.09], [9.88, 3.44, 9.72], [8.08, 2.04, 3.65], [0.48, 2.17, 3.3], [3.02, 1.76, 1.77], [2.16, 8.06, 9.19], [0.75, 5.88, 0.3], [7.53, 7.25, 9.09], [10.04, 8.35, 10.13], [7.87, 0.62, 6.51], [6.23, 5.94, 0.8], [7.12, 8.53, 6.45], [3.65, 6.29, 7.3], [9.95, 6.22, 2.92], [8.25, 9.85, 4.02], [3.39, 4.68, 0.83]]}}, "density": {"method": "The volume that VASP's r²SCAN+rVV10 gave after the learned potential's quench.", "known_error": "It was 4% from the measured density (root mean square) in 45 oxide glasses and dense films.", "g_per_cm3": 2.61}, "thermal_conductivity": {"method": "Calculated by the harmonic theory of Allen and Feldman, in r²SCAN+rVV10 without spin, by our plane-wave PAW DFT code. That relaxed the cell's atoms again at its volume, to 0.003 eV/Å, and found its force constants by perturbation theory, at 500 eV and Γ. They were interpolated to 4×4×4 wavevectors, with the long-ranged forces of the Born charges. A mode's diffusivity sums its couplings to the others by the heat flux, and we gave that sum's delta function a Gaussian's standard deviation of 1.7 meV, which is four spacings of the lower half of the modes. The modes have Bose–Einstein statistics, and the structure is frozen at every temperature. Anharmonicity, the long free paths of sound waves, any electrons' heat and a film's interfaces are left out.", "known_error": "It usually reads low, and it failed its check on films. For about 55 bulk oxide glasses at room temperature, it gave a median 0.8 of the measured value, and 0.65 to 1.1 for eight in ten. About a quarter of those were measured as diffusivities, which we multiplied by our own heat capacities. For 19 oxide and nitride films the median was 0.8 too, but that range was 0.5 to 1.6, and it predicted the changes between one laboratory's films no better than assuming none. In–Zn and In–Ga–Zn oxides read 0.45 to 0.75, and no oxide of Hf or Zr could be checked. Other temperatures are nearly unchecked, and the cold values can be much lower still, as Si₃N₄'s was at 100 K.", "at_300_k_w_per_m_k": 1.1, "along_x_y_and_z_at_300_k_w_per_m_k": [1.15, 1.15, 1.02], "by_temperature_w_per_m_k": {"100 K": 0.473, "150 K": 0.705, "200 K": 0.876, "250 K": 1.0, "300 K": 1.1, "400 K": 1.24, "500 K": 1.33, "600 K": 1.38}}, "dielectric_response": {"method": "Perturbation theory in r²SCAN+rVV10 by our DFT code, on a shifted 2×2×2 mesh, with the ions' part from the harmonic modes at Γ. One soft mode can dominate that part in a cell.", "known_error": "These weren't themselves checked against measurements. In 356 oxide cells both constants were a median 2% above those of a method in VASP, whose static constant erred by about 25% against measured oxides. That one was 1.6 to 1.8 times too high for five of nine films with much La or Zr, and only 0.4 to 0.6 of the four highest measured constants, those of Nb₂O₅, SrTa₂O₆, LaLuO₃ and a bismuth borate.", "electronic_dielectric_constant": 2.6, "static_dielectric_constant": 5.0, "mean_born_charges_e": {"N": -2.03, "O": -1.73, "Si": 3.26}}, "run_times": ["r²SCAN+rVV10 relaxation, perturbation theory with a field and Allen–Feldman sums in our DFT code (96 atoms): 311 s on 16 vCPUs (AMD EPYC)."]}